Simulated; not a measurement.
{"molecule": "LaCl2(NMe2)", "what": "The cross section and rate for the ionisation of dichloro(dimethylamido)lanthanum by electrons, with its polarisability, in the gas", "formula": "C2H6Cl2LaN", "ligands": {"NMe2": "dimethylamido"}, "about": "Each species is calculated as one molecule in vacuum, in its lowest form found. Molecules are chosen to fill series, and some have never been made.", "series": ["The ions of MCl2(NMe2), in the gas", "The ions of LaCl2X, in the gas", "The ions of LaCl₃₋ₙ(NMe2)ₙ, in the gas"], "method": {"structure": "The lowest form found of the neutral, a singlet, from starts that the learned potential OrbMol-v2 proposed. It was relaxed in ωB97X-D3(BJ), in PySCF.", "cross_section": "The binary-encounter-Bethe (BEB) model of Kim and Rudd (Phys. Rev. A 50, 3954), a formula with no fitted constant, on the binding and kinetic energies of Hartree–Fock orbitals from PySCF 2.15.1. Those are in def2-TZVP. The level with the largest share (100%) of the orbital that ωB97X-D3(BJ)'s ion lacks is moved to ωB97M-V's vertical ionisation energy, as is any that lies above that, and the others keep Hartree–Fock's energies, which are often too deep. The rates depend strongly on those levels, so they're rougher than the peak. It's the total over all the ions that a collision gives, but leaves out excitation followed by autoionisation. Orbitals of like energies are listed together. Atoms beyond Ne have that basis uncontracted, and SBKJC core potentials, after Huo and Kim (Chem. Phys. Lett. 319, 576). Ionisation from those cores is left out.", "on_G₀W₀'s_levels": "The same sum, on ωB97X-D3(BJ)'s orbitals in that basis, with their binding energies from PySCF's G₀W₀ (density-fitted, by analytic continuation), and with no level moved. Each estimates a band of the photoelectron spectrum, without spin–orbit coupling, though beyond about 20 eV a real band often breaks up into satellites. Levels that DFT puts deeper than 40 eV only keep DFT's energies, and are marked so. A level's make-up is Löwdin's, in the free atoms' orbitals.", "dipole_and_polarisability": "ωB97M-V without its VV10 term, in PySCF, with all electrons in x2c-TZVPPall and diffuse functions. The polarisability is the electronic part alone, from the dipole in small static fields."}, "checks_against_measurements": ["On 1 measured peak cross section of a transition metal's compound, BEB on Hartree–Fock's levels is off by 0.30 Å² (2.0%), but that is too few to judge. BEB on G₀W₀'s levels is off by 9.7%.", "The rates, and the cross sections away from the peak, aren't checked.", "On 23 measured first photoelectron bands of transition metals' compounds (mostly closed shells), G₀W₀ is off by a mean of 0.25 eV (2.6%) and at most 0.7 eV, which passes the limit of 5% that was set beforehand. Their deeper levels aren't checked.", "On 16 measured polarisabilities (of hydrides, halides, three metallocenes and OsO4), ωB97M-V is off by a mean of 0.31 Å³ (3.6%), which passes the limit of 6% that was set beforehand, as do its trends. It had no case like this one, so this counts as unchecked."], "vertical_ionisation_energy_eV": {"ωB97M-V": 8.39, "PBE0-D3(BJ)": 8.27, "r²SCAN-D4": 8.18, "B2GP-PLYP-D3(BJ)": 8.43, "CCSD(T)": 8.53}, "Hartree–Fock_orbitals_[binding_eV,kinetic_eV,electrons]": [[9.4, 37.8, 2, "moved to the ionisation energy"], [11.3, 31.8, 2], [11.6, 22.8, 4], [11.9, 21.2, 2], [12.1, 23.4, 2], [12.4, 32.6, 2], [12.7, 23.0, 2], [14.1, 33.9, 2], [14.9, 27.5, 2], [16.4, 33.6, 2], [17.0, 26.7, 4], [22.3, 39.7, 2], [26.0, 34.8, 2], [26.5, 23.0, 2], [27.4, 20.0, 2], [28.8, 23.4, 4], [30.0, 17.6, 2], [32.6, 42.7, 2], [49.4, 17.0, 2], [306.3, 436.0, 4], [422.6, 601.9, 2]], "BEB_cross_section_Å²": {"10 eV": 0.296, "12 eV": 0.808, "15 eV": 3.3, "20 eV": 7.63, "30 eV": 13.3, "50 eV": 18.2, "70 eV": 19.1, "100 eV": 18.4, "200 eV": 14.4, "500 eV": 8.34, "1000 eV": 5.02}, "its_peak": {"eV": 72, "Å²": 19.1}, "BEB_rate_coefficient_for_Maxwellian_electrons_m³_per_s": {"kT = 2 eV": {"value": 5.9e-16, "with_the_methods'_highest_and_lowest_ionisation_energies": [5.6e-16, 6.4e-16]}, "kT = 3 eV": {"value": 4.5e-15, "with_the_methods'_highest_and_lowest_ionisation_energies": [4.3e-15, 4.6e-15]}, "kT = 5 eV": {"value": 2.8e-14, "with_the_methods'_highest_and_lowest_ionisation_energies": [2.7e-14, 2.8e-14]}, "kT = 10 eV": {"value": 1.4e-13, "with_the_methods'_highest_and_lowest_ionisation_energies": [1.4e-13, 1.4e-13]}}, "on_G₀W₀'s_levels": {"G₀W₀_levels_[binding_eV,kinetic_eV,electrons,make-up]": [[8.7, 38.5, 2, "65% N 2p"], [10.5, 33.8, 2, "57% Cl 3p, 23% N 2p"], [10.9, 23.0, 4, "96% Cl 3p"], [11.2, 21.3, 2, "89% Cl 3p"], [11.3, 23.4, 2, "87% Cl 3p"], [11.4, 31.9, 2, "41% Cl 3p, 24% N 2p"], [11.8, 23.2, 2, "84% Cl 3p"], [13.4, 34.2, 2, "52% C 2p, 32% H 1s"], [14.2, 28.1, 2, "59% C 2p, 38% H 1s"], [15.3, 34.8, 2, "48% C 2p, 28% N 2p"], [15.8, 27.0, 4, "52% C 2p, 26% H 1s"], [19.9, 40.9, 2, "32% H 1s, 24% C 2p"], [22.7, 19.6, 2, "74% Cl 3s"], [23.1, 16.7, 2, "80% Cl 3s"], [23.1, 37.3, 2, "46% C 2s, 31% H 1s"], [25.8, 30.5, 2, "54% La 5p"], [26.4, 24.4, 2, "99% La 5p"], [26.7, 20.1, 2, "77% La 5p"], [27.9, 38.6, 2, "34% N 2s, 28% La 5p"], [44.5, 17.2, 2, "97% La 5s", "DFT's"], [280.3, 435.5, 4, "99% C 1s", "DFT's"], [391.6, 601.4, 2, "100% N 1s", "DFT's"]], "BEB_cross_section_Å²": {"10 eV": 0.226, "12 eV": 1.28, "15 eV": 4.3, "20 eV": 9.17, "30 eV": 15.6, "50 eV": 20.7, "70 eV": 21.5, "100 eV": 20.5, "200 eV": 15.9, "500 eV": 9.12, "1000 eV": 5.47}, "its_peak": {"eV": 68, "Å²": 21.5}, "BEB_rate_coefficient_for_Maxwellian_electrons_m³_per_s": {"kT = 2 eV": 7.3e-16, "kT = 3 eV": 5.5e-15, "kT = 5 eV": 3.4e-14, "kT = 10 eV": 1.6e-13}, "agreement": "Its first level, at 8.65 eV, is 3% above ωB97M-V's vertical ionisation energy. Its peak is 12% above that on Hartree–Fock's levels, and its rate at kT = 3 eV is 24% above theirs."}, "in_ωB97M-V": {"dipole_moment_D": 3.32, "mean_polarisability_Å³": 16.3}, "atoms_in_ωB97X-D3(BJ)_Å": "La 0.000 0.000 0.000; Cl 0.475 1.830 1.834; Cl -2.275 -1.194 -0.568; C 1.898 -1.801 -2.080; N 1.806 -0.762 -1.076; C 3.093 -0.177 -0.750; H 2.540 -2.632 -1.752; H 2.310 -1.423 -3.027; H 0.905 -2.215 -2.293; H 2.980 0.605 0.014; H 3.570 0.289 -1.625; H 3.796 -0.922 -0.350", "run_times": ["ωB97X-D3(BJ) relaxations of a neutral species, with its vibrations, and its single points in four functionals and with spin–orbit coupling, and its ions at that structure, its Hartree–Fock orbitals and its dipole in small fields, in PySCF (12 atoms): 884 s on 8 vCPUs (AMD EPYC).", "ωB97X-D3(BJ) single points of a neutral and its cation, with the neutral's Hartree–Fock orbitals and G0W0 levels, in PySCF (12 atoms): 113 s on 8 vCPUs (Intel Xeon)."]}